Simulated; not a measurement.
{"formula": "Rb3LaPu2S6", "space_group": "C2/m", "property": "relaxed structure and formation energy", "method": {"name": "r²SCAN+rVV10", "program": "dft", "known_error": "On compounds of Pa to Cm in our tests, with or without rVV10, it missed over 50 measured formation enthalpies by 0.07 to 0.08 eV per atom and 147 volumes by 2.2% on average."}, "notes": ["A learned potential took the relaxation's first steps, and DFT finished it. No distortion of lower symmetry was looked for, except any that an order of spins or orbitals brings, so the crystal may be unstable against one.", "The values with spin–orbit coupling rest on a further run, with no atom moved and the spins started along c. All the others leave it out. With Pa to Cm we haven't tested the coupling's effect on the formation energy against measurement, and it can differ much between functionals and between programs.", "The hull is built from a list of measured and predicted phases of these elements, in the same method. Most of those were relaxed by a learned potential and then loosely by DFT, which in a few left the potential's cell as it was.", "In our tests the cohesive energies of Th to Cm missed by up to 1 eV per atom.", "The density takes Pu's mass number as 244.", "A label such as Rb1 counts that element's sites, in the structure's order.", "Our list of phases has no other structure of this formula, so none was compared.", "A partly filled 5f shell has several states in r²SCAN, and a calculation can end in one that is up to 0.1 eV per atom above the lowest, with another gap and another ranking of the magnetic orders.", "The moments on plutonium are the spins alone, without the orbital moment, which opposes the spin and is usually as large or larger. The real moments on plutonium, and their order, may be quite different, or they may vanish. With five 5f electrons plutonium's real moment is about 1 μB at most, and with six it is zero, so a larger spin here doesn't mean a larger real moment.", "Plutonium has no stable isotope, so this crystal is radioactive.", "r²SCAN+rVV10 can choose the wrong magnetic order, or give one to a crystal that really has none."], "caution": "Some of these results are doubtful; see the notes after them.", "values": {"formation_energy_eV_per_atom": -2.031, "energy_above_hull_meV_per_atom": 1, "cohesive_energy_eV_per_atom": 4.75, "band_gap_eV": 0.74, "gap_is_direct": true, "least_direct_gap_eV": 0.74, "density_g_per_cm3": 5.12, "volume_Å3_per_atom": 29.06, "magnetic_order": "ferromagnetic", "kind_of_order_is_decided_in_this_method": false, "net_moment_μB_per_formula_unit": 10.0, "formation_energy_with_spin_orbit_eV_per_atom": -2.019, "band_gap_with_spin_orbit_eV": 0.67, "dimensions_of_bonding": 3, "is_polar": false, "nearest_neighbours_Å": {"Pu–S": 2.82, "La–S": 2.9, "Rb–S": 3.31}, "neighbours": {"Rb1": "6 S (2 at 3.31 and 4 at 3.36 Å) [RbS₆ octahedron, angles 77 to 103°]", "Rb2": "6 S (2 at 3.31, 2 at 3.35 and 2 at 3.37 Å) [RbS₆ octahedron, angles 77 to 103°]", "La": "6 S at 2.90 Å [LaS₆ octahedron, angles 84 to 96°]", "Pu": "6 S (2 at 2.82, 2 at 2.83 and 2 at 2.84 Å) [PuS₆ octahedron, angles 84 to 95°]", "S1": "2 Pu at 2.83 Å, 1 La at 2.90 Å and 3 Rb (1 at 3.31 and 2 at 3.35 Å)", "S2": "2 Pu at 2.82 and 2.84 Å, 1 La at 2.90 Å and 3 Rb (1 at 3.31, 1 at 3.36 and 1 at 3.37 Å)"}, "lowest_mixture_of_other_formulas": [{"formula": "RbPuS2", "space_group": "R-3m", "share_of_atoms": 0.667, "formation_energy_eV_per_atom": -1.953, "structure_is_by_analogy": true}, {"formula": "RbLaS2", "space_group": "R-3m", "share_of_atoms": 0.333, "formation_energy_eV_per_atom": -2.191, "structure_is_from": "the Materials Project"}], "energy_above_that_mixture_meV_per_atom": 1}, "structure": {"cell": {"a": 7.315, "b": 12.583, "c": 7.96, "beta": 107.81}, "sites": [["Rb", "2a", 0, 0, 0], ["Rb", "4g", 0, 0.3348, 0], ["La", "2d", 0, 0.5, 0.5], ["Pu", "4h", 0, 0.1669, 0.5], ["S", "4i", 0.2251, 0, 0.6965], ["S", "8j", 0.236, 0.3295, 0.6975]], "relaxed_in": "r²SCAN+rVV10", "before_relaxation": {"source": "a calculated one from the Alexandria database", "space_group": "C2/m", "cell": {"a": 7.289, "b": 12.624, "c": 8.04, "beta": 107.6}, "sites": [["Rb", "2a", 0, 0, 0], ["Rb", "4g", 0, 0.3343, 0], ["La", "2d", 0, 0.5, 0.5], ["Pu", "4h", 0, 0.1667, 0.5], ["S", "4i", 0.2203, 0, 0.6927], ["S", "8j", 0.2363, 0.328, 0.6928]]}}, "notes_on_the_results": {"notes": ["Through its 6 S, La shares edges with 6 Pu. Through its 6 S, Pu shares edges with 3 La and 3 Pu. That count leaves out Rb.", "The formation energy is relative to bcc Rb, double hcp La, distorted δ-Pu (not its usual form, antiferromagnetic in r²SCAN+rVV10, unlike the real metal) and orthorhombic S₈.", "The magnetic order is undecided, since the lowest states are too close to rank with confidence.", "The gap depends on the order: in r²SCAN+rVV10 and on the same k-points, another state, with opposed spins and no net moment, has a gap that is 0.19 eV wider.", "The band gap is direct, at Γ. Both edges of the gap belong to the majority spin. r²SCAN puts the filled 5f levels of plutonium too high and the empty ones too low, so the real gap may be much wider than r²SCAN's."]}, "run_times": {"relaxation_and_ground_state": ["The learned potential PET-OMat, first guess at the structure, which DFT may not use (12 atoms): 7 s on 4 vCPUs (AMD EPYC).", "r²SCAN+rVV10 single point (12 atoms, 30 k-points, spin-polarised): 3.4 min on 4 vCPUs (Intel Xeon).", "r²SCAN+rVV10 single point, 15 runs (spin-polarised): from 29 s (12 atoms, 63 k-points, light settings) to 2.5 min (24 atoms, 32 k-points, light settings) on 16 vCPUs, summing to 19 min.", "r²SCAN+rVV10 relaxation, 2 runs (spin-polarised): 4.0 min (12 atoms, 63 k-points, 5 steps) and 4.7 min (24 atoms, 30 k-points, 4 steps) on 16 vCPUs (Intel Xeon).", "r²SCAN+rVV10 single point with band energies, 3 runs (12 atoms, spin-polarised): from 62 s (144 k-points, bands at 135 k-points) to 84 s (144 k-points, bands at 5 k-points) on 16 vCPUs, summing to 3.5 min.", "r²SCAN+rVV10+SOC single point with band energies (12 atoms, 32 k-points, bands at 14 k-points): 3.8 min on 16 vCPUs (Intel Xeon).", "Together these used 9.7 vCPU-hours."]}}